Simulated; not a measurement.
{"formula": "Ta6NiGa2", "space_group": "P-62m", "property": "plasma frequency and Fermi velocity", "method": {"name": "r²SCAN", "program": "The DFT code and BoltzTraP2 26.3.1", "known_error": "In our tests on 28 metals, its plasma frequencies missed the measured ones by 13% in the median and were mostly too high, most of all in the magnets Fe and FeSn, at 1.7 and 2.6 times the measured."}, "notes": ["BoltzTraP2 interpolated the bands from 294 irreducible k-points. The sums over the Fermi surface are at 300 K, without spin–orbit coupling. The plasma frequency is Drude's, unscreened. All electrons are taken to have one mean free path λ, which isn't calculated. Correlations that make electrons heavier are left out."], "structure": {"cell": {"a": 7.081, "c": 3.422}, "sites": [["Ta", "3f", 0.4054, 0, 0], ["Ta", "3g", 0.7479, 0, 0.5], ["Ni", "1a", 0, 0, 0], ["Ga", "2d", "1/3", "2/3", 0.5]], "relaxed_in": "r²SCAN", "starting_structure": "a calculated one from the Alexandria database"}, "values": {"plasma_frequency_eV": 3.07, "rms_fermi_velocity_1e5_m_per_s": 3.43, "resistivity_times_mean_free_path_1e-16_ohm_m2": 19.9, "lowest_plasma_frequency_eV": 1.66, "highest_plasma_frequency_eV": 4.77, "resistivity_times_mean_free_path_along_best_axis_1e-16_ohm_m2": 8.57, "resistivity_times_mean_free_path_along_worst_axis_1e-16_ohm_m2": 58.8}, "ground_state": {"method": "r²SCAN", "program": "dft", "energy_above_hull_meV_per_atom": 34, "magnetic_order": "none"}, "notes_on_the_results": {"notes": ["The plasma frequency is 1.66 eV in the ab plane and 4.77 along c, with a root mean square of 3.07. On their own k-mesh, these sums have 0.51 states per eV and atom at the Fermi level.", "The resistivity times λ is 58.8 × 10⁻¹⁶ Ω m² in the ab plane and 8.57 along c, with a harmonic mean of 19.9."]}, "run_times": {"this_property": ["r²SCAN single point with band energies (9 atoms, 432 k-points, bands at 64 k-points): 22 s on 4 vCPUs (AMD EPYC).", "r²SCAN single point with band energies, 4 runs (9 atoms, 432 k-points): from 12 s (bands at 140 k-points) to 22 s (bands at 320 k-points) on 16 vCPUs (AMD EPYC), summing to 70 s.", "BoltzTraP2, band interpolation and Boltzmann transport, 3 runs (9 atoms, 7 bands): from 4 s (64 irreducible k-points) to 5 s (294 irreducible k-points) on 4 vCPUs (AMD EPYC), summing to 13 s.", "Together these used 21 vCPU-minutes."]}}